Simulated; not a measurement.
{"formula": "Pa2C2S", "space_group": "C2/c", "property": "relaxed structure and formation energy", "method": {"name": "r²SCAN", "program": "dft", "known_error": "On compounds of Pa to Cm in our tests, with or without rVV10, it missed over 50 measured formation enthalpies by 0.07 to 0.08 eV per atom and 147 volumes by 2.2% on average. Its competing phases and elements may have used any of our builds. Put on one zero, their energies agreed within 0.13 meV per atom in nine of ten, but about one magnetic run in fifty ended in another state."}, "notes": ["A learned potential took the relaxation's first steps, and DFT finished it. No distortion of lower symmetry was looked for, except any that an order of spins or orbitals brings, so the crystal may be unstable against one.", "The values with spin–orbit coupling rest on a further run, with no atom moved and the spins started along c. All the others leave it out. With Pa to Cm we haven't tested the coupling's effect on the formation energy against measurement, and it can differ much between functionals and between programs.", "The hull is built from a list of measured and predicted phases of these elements, in the same method. Most of those were relaxed by a learned potential and then loosely by DFT, which in a few left the potential's cell as it was.", "In our tests the cohesive energies of Th to Cm missed by up to 1 eV per atom.", "The states at the Fermi level are averaged over about 0.1 eV.", "Our list of phases has no other structure of this formula, so none was compared.", "Few compounds of Pa have been made, so a missing competing phase is likelier than usual.", "A partly filled 5f shell has several states in r²SCAN, and a calculation can end in one that is up to 0.1 eV per atom above the lowest, with another gap and another ranking of the magnetic orders. In our tests, r²SCAN's volumes for metals with moments on uranium, plutonium or americium ran from 6% too small to 15% too large.", "Protactinium has no stable isotope, so this crystal is radioactive.", "DFT can miss strong correlation in the 5f bands of protactinium, so the real states at the Fermi level may be quite different."], "caution": "Some of these results are doubtful; see the notes after them.", "structure": {"cell": {"a": 13.386, "b": 4.043, "c": 6.361, "beta": 101.05}, "sites": [["Pa", "8f", 0.1401, 0.1956, 0.144], ["C", "8f", 0.2195, 0.374, 0.5312], ["S", "4e", 0, 0.7036, 0.25]], "relaxed_in": "r²SCAN", "before_relaxation": {"source": "a guess, made by putting other elements into another crystal's structure, and relaxing or resizing it with learned potentials", "space_group": "C2/c", "cell": {"a": 13.148, "b": 4.022, "c": 6.442, "beta": 101.47}, "sites": [["Pa", "8f", 0.138, 0.2005, 0.1443], ["C", "8f", 0.2198, 0.3746, 0.5323], ["S", "4e", 0, 0.7026, 0.25]]}}, "values": {"formation_energy_eV_per_atom": -1.058, "energy_above_hull_meV_per_atom": 0, "cohesive_energy_eV_per_atom": 7.24, "band_gap_eV": 0.0, "states_at_fermi_level_per_eV_per_atom": 0.45, "unenhanced_sommerfeld_coefficient_mJ_per_K2_per_mol_of_atoms": 1.05, "density_g_per_cm3": 10.19, "volume_Å3_per_atom": 16.89, "magnetic_order": "antiferromagnetic", "kind_of_order_is_decided_in_this_method": true, "net_moment_μB_per_formula_unit": 0.0, "formation_energy_with_spin_orbit_eV_per_atom": -1.068, "band_gap_with_spin_orbit_eV": 0.0, "states_at_fermi_level_with_spin_orbit_per_eV_per_atom": 0.53, "dimensions_of_bonding": 3, "is_polar": false, "nearest_neighbours_Å": {"C–C": 1.4, "Pa–C": 2.23, "Pa–S": 2.86}, "neighbours": {"Pa": "5 C (1 at 2.23 and 4 at 2.53 to 2.70 Å), 3 S (1 at 2.86, 1 at 2.90 and 1 at 2.95 Å) and 4 Pa (2 at 3.55 and 2 at 3.61 Å) [1 more C at 3.62 Å]", "C": "1 C at 1.40 Å and 5 Pa (1 at 2.23 and 4 at 2.53 to 2.70 Å)", "S": "6 Pa (2 at 2.86, 2 at 2.90 and 2 at 2.95 Å)"}, "lowest_mixture_of_other_formulas": [{"formula": "Pa2CS", "space_group": "R-3m", "share_of_atoms": 0.8, "formation_energy_eV_per_atom": -1.243, "structure_is_by_analogy": true}, {"formula": "C", "share_of_atoms": 0.2}], "energy_above_that_mixture_meV_per_atom": -63}, "notes_on_the_results": {"notes": ["Through its 5 C and 3 S, Pa shares faces with 4 Pa, edges with 10 Pa, and corners with 3 Pa.", "The formation energy is relative to tetragonal Pa, graphite and orthorhombic S₈.", "The relaxed crystal is itself among the listed phases, one built by analogy with a form of Th₂C₂S.", "The moments on protactinium are the spins alone, without the orbital moment, which opposes the spin and is usually as large or larger. The real moments on protactinium, and their order, may be quite different, and in many such metals they vanish.", "Only some starts reach its moments, and DFT often gives such a metal moments that the real one lacks, so this one's may not be real."]}, "run_times": {"relaxation_and_ground_state": ["The learned potential PET-MAD, first guess at the structure, which DFT may not use (10 atoms): 14 s on 4 vCPUs (AMD EPYC).", "r²SCAN single point, 3 runs (10 atoms): from 18 s (216 k-points, light settings) to 33 s (72 k-points, spin-polarised) on 4 vCPUs (Intel Xeon), summing to 73 s.", "r²SCAN single point, 14 runs: from 12 s (10 atoms, 216 k-points, spin-polarised, light settings) to 88 s (10 atoms, 576 k-points, spin-polarised) on 16 vCPUs, summing to 6.8 min.", "r²SCAN relaxation, 3 runs (10 atoms, 225 k-points, spin-polarised): from 49 s (6 steps) to 70 s (7 steps) on 16 vCPUs (Intel Xeon), summing to 3.1 min.", "r²SCAN single point with band energies (10 atoms, 576 k-points, bands at 348 k-points, spin-polarised): 1.8 min on 16 vCPUs (Intel Xeon).", "r²SCAN single point with density of states (10 atoms, 135 k-points, 1,080-point k-mesh for the density of states, spin-polarised): 40 s on 16 vCPUs (Intel Xeon).", "r²SCAN+SOC single point with density of states (10 atoms, 135 k-points, 1,080-point k-mesh for the density of states): 3.0 min on 16 vCPUs (Intel Xeon).", "Together these used 4.2 vCPU-hours."]}}